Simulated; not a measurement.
{"formula": "Hf3Co2Au3", "space_group": "P-62m", "property": "magnetic ground state among collinear orders", "method": {"name": "r²SCAN", "program": "dft", "known_error": "On metals of V to Ni other than oxides and halides in our tests, it told rightly whether a magnet has a net moment or is an antiferromagnet in 82 of 96, made strong magnets' net moments 14% too large on average, and gave moments to 13 of 22 that have no magnetic order. Its competing phases and elements may have used any of our builds. Put on one zero, their energies agreed within 0.13 meV per atom in nine of ten, but about one magnetic run in fifty ended in another state."}, "notes": ["The moments are spins alone, and a site's is that within a sphere whose radius is about 0.4 of its atom's shortest bond.", "The values with spin–orbit coupling rest on a further run, with no atom moved and the spins started along c. All the others leave it out.", "r²SCAN puts the magnetic metals Cr, Fe and Co too low in energy beside many of their compounds, so one that has been made can seem unstable, most of all where that element is among its competing phases.", "Plain r²SCAN's moments in the antiferromagnetic metals that we tested were about right where the measured ones are large, but 1 to 2 μB too high where those are about 2 μB or less. Plain r²SCAN also gives moments, small or large, to many metals that have no magnetic order."], "caution": "Some of these results are doubtful; see the notes after them.", "values": {"magnetic_order": "antiferromagnetic", "kind_of_order_is_decided_in_this_method": true, "net_moment_μB_per_formula_unit": 0.0, "site_moments_μB": {"Co": [0.74, -0.74]}, "with_spin_orbit": {"sizes_of_spin_moments_μB": {"Co": 0.73}}, "without_it_on_the_same_k_points": {"sizes_of_spin_moments_μB": {"Co": 0.74}}, "list_of_orders": [{"order": "the ground state's order (spins opposed in all of the Co–Co pairs at 4.03 Å)", "energy_meV_per_magnetic_atom": -12.0}, {"order": "spins opposed in 2/3 of the Co–Co pairs at 4.03 Å", "energy_meV_per_magnetic_atom": -10.2}, {"order": "spins opposed in 1/3 of the Co–Co pairs at 4.03 Å", "energy_meV_per_magnetic_atom": -5.3}, {"order": "parallel spins (0.6 μB on Co)", "energy_meV_per_magnetic_atom": 0}]}, "structure": {"cell": {"a": 7.003, "c": 3.176}, "sites": [["Hf", "3f", 0.4192, 0, 0], ["Co", "2d", "1/3", "2/3", 0.5], ["Au", "3g", 0.7657, 0, 0.5]], "relaxed_in": "r²SCAN", "starting_structure": "a calculated one from the Alexandria database"}, "ground_state": {"method": "r²SCAN", "program": "dft", "energy_above_hull_meV_per_atom": 16}, "notes_on_the_results": {"notes": ["By their coarse meshes of k-points, the list's energies can be several meV off.", "Spins are parallel out to 3.18 Å, and opposed in all of the Co–Co pairs at 4.04 Å and in all at 5.14 Å. The spins form alternating (100) layers, 2.0 to 4.0 Å apart.", "This is the lowest state found from 11 collinear starts. The list's distances and energies, per Co, are from rougher runs with fewer k-points, on the structure relaxed from parallel spins. With the two compared states relaxed and with the full k-points, this state lies 13.1 meV per Co below parallel spins. The list leaves out the state without moments, which lies at +28."]}}